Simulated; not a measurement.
{"formula": "HfZr2Sn2", "space_group": "P4/mbm", "property": "orbital make-up of the electronic states", "method": {"name": "r²SCAN, with Löwdin's projections of the states", "program": "our DFT code", "known_error": "In our tests on 61 crystals, our DFT code and VASP agreed within 0.05 eV on a centre and 1 point on a share nine times in ten, but another choice of orbitals often changes a share by 10 to 60% of itself, and typically moves a centre by 0.1 eV, or by 0.3 for an early metal's d and 0.7 for a metal's p."}, "notes": ["Our DFT code projects the states on free atoms' orbitals, made orthogonal by Löwdin's method, and our own script averages over energy, so counts and shares are approximate.", "A shell's centre is the mean energy of the middle 80% of its filled states, over all its element's atoms, and its marks are the means around their 10% and 90% points. Its count includes its share of the bonds, so a formally empty shell has one too.", "Energies are from the Fermi level, and states are counted down to −17 eV. A shell may have gaps between its marks, so its centre is a mean and needn't be a level. Weight in a distant band can pull a mark far out, and the centre too.", "Densities of states are of both spins, and are converged to about 5%, except beside narrow peaks and in dips. Those at the Fermi level are averaged over about 0.1 eV, so beside a steep edge they take in its tail.", "The rest of the states lies in shells that aren't named, such as most elements' outer s, or in no orbital, as between the atoms. Most metals' empty p shells aren't projected on, so their neighbours' counts and shares take in part of that weight.", "These states are calculated without spin–orbit coupling, which would split Hf 5d and Sn 5p."], "values": {"filled_shells": {"Hf 5d": {"electrons_per_atom": 3.0, "centre_eV": -1.38, "lower_mark_eV": -4.7, "upper_mark_eV": -0.2}, "Zr 4d": {"electrons_per_atom": 3.2, "centre_eV": -1.7, "lower_mark_eV": -5.2, "upper_mark_eV": -0.3}, "Sn 5s": {"electrons_per_atom": 1.3, "centre_eV": -8.09, "lower_mark_eV": -9.5, "upper_mark_eV": -5.3}, "Sn 5p": {"electrons_per_atom": 2.9, "centre_eV": -2.9, "lower_mark_eV": -5.4, "upper_mark_eV": -1.2}}, "states_at_the_fermi_level_per_eV_per_atom": 0.7, "mean_states_per_eV_per_atom_in_ranges_from_the_fermi_level": {"−1.5 to 0 eV": 0.86, "−0.3 to 0 eV": 0.9, "0 to 0.3 eV": 0.58, "0 to 1.5 eV": 0.48}, "shares_at_the_fermi_level_percent": {"Zr 4d": 53, "Hf 5d": 34, "Sn 5p": 8, "the rest": 5}, "states_at_the_fermi_level_per_eV_per_atom_of_its_element": {"Hf 5d": 1.2, "Zr 4d": 0.93, "Sn 5s": 0.007, "Sn 5p": 0.13}}, "structure": {"cell": {"a": 7.61, "c": 3.893}, "sites": [["Hf", "2a", 0, 0, 0], ["Zr", "4h", 0.1669, 0.6669, 0.5], ["Sn", "4g", 0.3645, 0.8645, 0]], "relaxed_in": "r²SCAN", "starting_structure": "a calculated one from the Alexandria database"}, "ground_state": {"method": "r²SCAN", "program": "our DFT code", "energy_above_hull_meV_per_atom": 63, "magnetic_order": "none"}, "notes_on_the_results": {"notes": ["Within 1.5 eV of the Fermi level the density of states, per eV and atom and averaged over about 0.1 eV, is highest (1.22) at −0.95 eV. It stays above half of that from −1.33 to −0.63 eV. Within 1.5 eV of the Fermi level it is lowest (0.26) at +0.90 eV."]}, "run_times": {"this_property": ["Our DFT code, r²SCAN single point with density of states (10 atoms, 225 k-points, 1,377-point k-mesh for the density of states): 20 s on 16 vCPUs (AMD EPYC)."]}}